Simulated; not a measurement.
{"formula": "Rb2RaU2O7", "space_group": "I4/mmm", "property": "relaxed structure and formation energy", "method": {"name": "r²SCAN+U (U = 1 eV on uranium)", "program": "dft", "known_error": "On oxides and halides of Ce and uranium in our tests, it missed measured formation enthalpies by 0.04 eV per atom on average."}, "notes": ["DFT took every step of the relaxation. No distortion of lower symmetry was looked for, except any that an order of spins or orbitals brings, so the crystal may be unstable against one.", "The values with spin–orbit coupling rest on a further run, with no atom moved and the spins started along c. All the others leave it out.", "The hull is built from a list of measured and predicted phases of these elements, in the same method. Most of those were relaxed by a learned potential and then loosely by DFT, which in a few left the potential's cell as it was.", "The energies of the metals with a U, and of O₂, F₂ and Cl₂, each have a shift that is fitted to measured formation enthalpies.", "A label such as O1 counts that element's sites, in the structure's order.", "The formation energy is relative to bcc Rb, bcc Ra, uranium's fitted energy and O₂'s fitted energy.", "Our list of phases has no other structure of this formula, so none was compared.", "Nearly all the compounds of Ra from which the hull is built are copies of like elements' compounds, so a missing competing phase is likelier than usual.", "The moments on uranium are the spins alone, without the orbital moment, which opposes the spin and is usually as large or larger. The real moments on uranium, and their order, may be quite different, or they may vanish.", "Radium and uranium have no stable isotopes, so this crystal is radioactive.", "Its gap is called direct or indirect in the zone of the magnetic cell, which is twice as large as the crystal's primitive cell and folds its bands.", "The formation energy isn't corrected for spin–orbit coupling.", "In our tests on UO₂, CeO₂ and CeF₃, the gap in r²SCAN+U was about 1 to 3 eV too narrow (against the measured gaps in Chen and Kaltsoyannis, J. Phys. Chem. C 126, 11426, 2022; Lukens et al., Chemical Science, 2023; and Itoh et al., Journal of Luminescence, 2009).", "With spin–orbit coupling a gap in r²SCAN+U is usually too narrow, so it needn't be nearer the real one than the gap without.", "r²SCAN+U can choose the wrong magnetic order, or give one to a crystal that really has none."], "caution": "Some of these results are doubtful; see the notes after them.", "structure": {"cell": {"a": 4.405, "c": 22.892}, "sites": [["Rb", "4e", 0, 0, 0.1926], ["Ra", "2a", 0, 0, 0], ["U", "4e", 0, 0, 0.4029], ["O", "2b", 0, 0, 0.5], ["O", "4e", 0, 0, 0.3168], ["O", "8g", 0, 0.5, 0.0891]], "relaxed_in": "r²SCAN+U (U = 1 eV on uranium)", "before_relaxation": {"source": "a guess, made by putting other elements into another crystal's structure, with its cell estimated from like compounds, by learned potentials and a fit to DFT's volumes", "space_group": "I4/mmm", "cell": {"a": 4.39, "c": 23.024}, "sites": [["Rb", "4e", 0, 0, 0.1927], ["Ra", "2a", 0, 0, 0], ["U", "4e", 0, 0, 0.4041], ["O", "2b", 0, 0, 0.5], ["O", "4e", 0, 0, 0.3175], ["O", "8g", 0, 0.5, 0.0865]]}}, "values": {"formation_energy_eV_per_atom": -3.138, "energy_above_hull_meV_per_atom": 0, "band_gap_eV": 2.44, "gap_is_direct": false, "least_direct_gap_eV": 2.47, "density_g_per_cm3": 7.36, "volume_Å3_per_atom": 18.51, "magnetic_order": "antiferromagnetic", "kind_of_order_is_decided_in_this_method": true, "net_moment_μB_per_formula_unit": 0.0, "band_gap_with_spin_orbit_eV": 2.01, "dimensions_of_bonding": 3, "is_polar": false, "nearest_neighbours_Å": {"U–O": 1.97, "Rb–O": 2.84, "Ra–O": 3.0}, "neighbours": {"Rb": "9 O (1 at 2.84, 4 at 3.12 and 4 at 3.23 Å)", "Ra": "12 O (8 at 3.00 and 4 at 3.12 Å) [RaO₁₂ cuboctahedron]", "U": "6 O (1 at 1.97, 4 at 2.21 and 1 at 2.22 Å) [UO₆ octahedron, uneven bonds, angles 85 to 95°]", "O1": "2 U at 2.22 Å (180° apart) and 4 Ra at 3.12 Å", "O2": "1 U at 1.97 Å and 5 Rb (1 at 2.84 and 4 at 3.12 Å)", "O3": "2 U at 2.21 Å (171° apart), 2 Ra at 3.00 Å and 2 Rb at 3.23 Å"}, "shortest_distances_of_other_pairs_Å": {"Rb–U": 3.81, "Ra–U": 3.83}, "lowest_mixture_of_other_formulas": [{"formula": "RbUO3", "space_group": "Pm-3m", "share_of_atoms": 0.436, "formation_energy_eV_per_atom": -3.158, "structure_is_from": "the Materials Project"}, {"formula": "Ra17U11O42", "space_group": "P-1", "share_of_atoms": 0.278, "formation_energy_eV_per_atom": -3.324, "structure_is_by_analogy": true}, {"formula": "Rb4UO5", "space_group": "P-1", "share_of_atoms": 0.198, "formation_energy_eV_per_atom": -2.399, "structure_is_by_analogy": true}, {"formula": "Ra2U2O7", "space_group": "Imma", "share_of_atoms": 0.087, "formation_energy_eV_per_atom": -3.47, "structure_is_by_analogy": true}], "energy_above_that_mixture_meV_per_atom": -57}, "notes_on_the_results": {"notes": ["Through its 12 O, Ra shares faces with 4 Ra and 8 U, and corners with 4 Ra. Through its 6 O, U shares faces with 4 Ra, and corners with 5 U (U–O–U 171 to 180°). That count leaves out Rb.", "The relaxed crystal is itself among the listed phases, one built by analogy with a form of Rb₂BaU₂O₇.", "Occupations of the f shells' natural orbitals, out of 1 for each spin, with U = 1 eV on uranium: U, majority 1.00, 0.30, 0.20 × 2, 0.09 × 2, 0.07 and minority 0.22, 0.15 × 2, 0.09 × 2, 0.07, 0.00. These 5f orbitals are found without spin–orbit coupling, which would mix them, so the real states are combinations of them.", "The electrons with a U may settle in several states, and this is the lowest that a search found in this cell."]}, "run_times": {"relaxation_and_ground_state": ["r²SCAN+U single point, 16 runs: from 15 s (12 atoms, 25 k-points, light settings) to 2.1 min (12 atoms, 243 k-points, spin-polarised) on 4 vCPUs (Intel Xeon), summing to 15 min.", "r²SCAN+U single point, 3 runs (24 atoms, spin-polarised): from 22 s (36 k-points, light settings) to 88 s (100 k-points) on 16 vCPUs (Intel Xeon), summing to 2.7 min.", "r²SCAN+U search for the lowest filling of the orbitals, 2 runs (spin-polarised, light settings): 17 s (12 atoms, 25 k-points) and 33 s (24 atoms, 9 k-points) on 4 vCPUs (Intel Xeon).", "r²SCAN+U relaxation (12 atoms, 49 k-points, spin-polarised, 7 steps): 3.5 min on 4 vCPUs (Intel Xeon).", "r²SCAN+U single point with band energies, 3 runs (24 atoms, spin-polarised): from 34 s (24 k-points, bands at 11 k-points) to 97 s (100 k-points, bands at 48 k-points) on 16 vCPUs (Intel Xeon), summing to 3.4 min.", "r²SCAN+U+SOC single point with band energies, 2 runs (24 atoms, 24 k-points): 6.0 min (bands at 11 k-points) and 40 min (with a search for the band edges over many further k-points) on 16 vCPUs (Intel Xeon).", "Together these used 15 vCPU-hours."]}}